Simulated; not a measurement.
{"formula": "Nb2C", "space_group": "Pnnm", "property": "relaxed structure and formation energy", "method": {"name": "r²SCAN", "program": "dft", "known_error": "On alloys and other crystals with few anions or none in our tests, it missed measured formation enthalpies by 0.05 eV per atom and volumes by 1.5% on average. Its competing phases and elements may have used any of our builds. Put on one zero, their energies agreed within 0.13 meV per atom in nine of ten, but about one magnetic run in fifty ended in another state."}, "notes": ["A learned potential took the relaxation's first steps, and DFT finished it. No distortion of lower symmetry was looked for, except any that an order of spins or orbitals brings, so the crystal may be unstable against one.", "The hull is built from a list of measured and predicted phases of these elements, in the same method. Most of those were relaxed by a learned potential and then loosely by DFT, which in a few left the potential's cell as it was.", "In our tests the cohesive energies of 22 transition metals missed by 0.4 eV per atom on average, and a compound carries its elements' errors in proportion.", "The states at the Fermi level are averaged over about 0.1 eV.", "The formation energy is relative to bcc Nb and graphite."], "structure": {"cell": {"a": 4.936, "b": 5.529, "c": 3.079}, "sites": [["Nb", "4g", 0.2419, 0.3466, 0], ["C", "2a", 0, 0, 0]], "relaxed_in": "r²SCAN", "before_relaxation": {"source": "a calculated one from the Open Quantum Materials Database", "space_group": "Pnnm", "cell": {"a": 4.958, "b": 5.539, "c": 3.096}, "sites": [["Nb", "4g", 0.2418, 0.3462, 0], ["C", "2a", 0, 0, 0]]}}, "values": {"formation_energy_eV_per_atom": -0.58, "energy_above_hull_meV_per_atom": 11, "cohesive_energy_eV_per_atom": 7.41, "band_gap_eV": 0.0, "states_at_fermi_level_per_eV_per_atom": 0.4, "unenhanced_sommerfeld_coefficient_mJ_per_K2_per_mol_of_atoms": 0.94, "density_g_per_cm3": 7.82, "volume_Å3_per_atom": 14.0, "magnetic_order": "none", "dimensions_of_bonding": 3, "is_polar": false, "nearest_neighbours_Å": {"Nb–C": 2.17}, "neighbours": {"Nb": "3 C (2 at 2.17 and 1 at 2.26 Å) and 12 Nb at 2.93 to 3.17 Å", "C": "6 Nb (4 at 2.17 and 2 at 2.26 Å) [CNb₆ octahedron]"}, "lowest_mixture_of_other_formulas": [{"formula": "Nb3C2", "space_group": "Fddd", "share_of_atoms": 0.833, "formation_energy_eV_per_atom": -0.631, "structure_is_from": "Alexandria"}, {"formula": "Nb", "share_of_atoms": 0.167}], "energy_above_that_mixture_meV_per_atom": -54}, "measured": ["Measured on Nb2C (orthorhombic): Sommerfeld coefficient 0.28 mJ/(K²·mol of atoms) (low-temperature specific heat).", "Measured on NbC0.5 (alloy, orthorhombic): Sommerfeld coefficient 0.559 mJ/(K²·mol of atoms).", "Measured on NbC0.5 (alloy, orthorhombic): band gap 0 eV (a metal, no gap).", "Measured on Nb2C (hexagonal, P63/mmc): cohesive energy 8.1 eV per atom (atomization energy from thermochemical data at 298 K).", "Measured on Nb2C (hexagonal): density 7.8 g/cm³ (298 K).", "Measured on Nb2C (L'3 type, P63/mmc): density 7.791 g/cm³ (X-ray density).", "Measured on Nb2C (phase not stated): density 7.85 g/cm³ (X-ray).", "Measured on Nb2C (phase not stated): formation enthalpy -45.4 kcal/mol, or -0.656 eV/atom (298 K).", "Measured on Nb2C (phase not stated): formation enthalpy -45.4 kcal/mol (298 K).", "Measured on Nb2C (β): formation enthalpy -195 kJ/mol (298.15 K)."], "notes_on_the_results": {"notes": ["Through its 3 C, Nb shares an edge with 1 Nb, and corners with 13 Nb (Nb–C–Nb 89 to 180°).", "The crystal lies 11 meV per atom above another structure of this formula, one from the Materials Project in space group Pnma. That structure has a formation energy of −0.591 eV per atom and 14.1 Å³ per atom, and is listed with 12 atoms in its primitive cell. On its own mesh of k-points, that structure's gap is zero in r²SCAN. The Materials Project or the COD lists a sample in that space group.", "No lower state came from starting with parallel spins."]}, "run_times": {"relaxation_and_ground_state": ["The learned potential PET-MAD, first guess at the structure, which DFT may not use (6 atoms): 16 s on 4 vCPUs (AMD EPYC).", "r²SCAN single point, 5 runs (6 atoms): from 6 s (400 k-points, light settings) to 13 s (400 k-points, spin-polarised, light settings) on 4 vCPUs (AMD EPYC), summing to 48 s.", "r²SCAN relaxation (6 atoms, 450 k-points, 6 steps): 14 s on 4 vCPUs (AMD EPYC).", "r²SCAN relaxation (6 atoms, 960 k-points, 4 steps): 5 s on 16 vCPUs (AMD EPYC).", "r²SCAN single point with band energies (6 atoms, 540 k-points, bands at 430 k-points): 6 s on 16 vCPUs (AMD EPYC).", "Together these used 8.1 vCPU-minutes."]}}